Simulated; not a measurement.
{"formula": "CuH2C10O4F12", "space_group": "P-1", "property": "band gap and magnetic moments under pressure", "method": {"name": "r²SCAN+rVV10, from cells of slightly less and more volume with the shape and atoms relaxed, at 0 K", "program": "dft", "known_error": "In our tests of r²SCAN on nine mostly stiff crystals without moments, the gap's dE/d ln V was on average 1.0 eV from the measured one and its dE/dP 7 meV per GPa, though a soft crystal's error per GPa can be many times that, and those tests say nothing of a magnet's slopes."}, "notes": ["Its molecules, chains or layers are only weakly bound to one another, so the modulus, and any slope per GPa, is rough.", "The remaining notes are on the crystal's structure and ground state.", "r²SCAN binds monovalent Cu in oxides too weakly against divalent Cu and the metal, by about 0.1 eV for each Cu atom in our test against measurement. So it makes Cu₂O unstable against CuO and Cu, though the real one is stable.", "Without a U, the gap in r²SCAN+rVV10 of a compound with moments on an open d shell can be several times too narrow.", "r²SCAN+rVV10 can choose the wrong magnetic order, or give one to a crystal that really has none."], "caution": "Some of these results are doubtful; see the notes after them.", "values": {"gap_slope_with_pressure_meV_per_GPa": 1.2, "gap_slope_with_log_volume_eV": -0.01, "least_direct_gap_slope_with_log_volume_eV": 0.47, "log_moment_slope_with_log_volume": null, "hydrostatic_bulk_modulus_GPa": 12.0}, "structure": {"cell": {"a": 5.173, "b": 5.709, "c": 11.382, "alpha": 98.55, "beta": 101.91, "gamma": 93.95}, "sites": [["Cu", "1a", 0, 0, 0], ["H", "2i", 0.4773, 0.9375, 0.3506], ["C", "2i", 0.1381, 0.2626, 0.377], ["C", "2i", 0.1649, 0.112, 0.2572], ["C", "2i", 0.3611, 0.9572, 0.2633], ["C", "2i", 0.3755, 0.3453, 0.8269], ["C", "2i", 0.4127, 0.8306, 0.158], ["O", "2i", 0.0066, 0.1526, 0.164], ["O", "2i", 0.301, 0.8333, 0.0491], ["F", "2i", 0.1157, 0.7166, 0.6197], ["F", "2i", 0.2031, 0.2903, 0.7193], ["F", "2i", 0.2615, 0.4822, 0.388], ["F", "2i", 0.2362, 0.3508, 0.9144], ["F", "2i", 0.2487, 0.169, 0.4745], ["F", "2i", 0.4933, 0.5649, 0.8346]], "relaxed_in": "r²SCAN+rVV10", "starting_structure": "a measured one from the Crystallography Open Database"}, "ground_state": {"method": "r²SCAN+rVV10", "program": "dft", "energy_above_hull_meV_per_atom": 209, "band_gap_eV": 1.81, "magnetic_order": "ferromagnetic", "kind_of_order_is_decided_in_this_method": false}, "notes_on_the_results": {"notes": ["With 2% less and more volume (steps of 0.02 in ln V), and the shape and atoms relaxed, in the same magnetic order, the pressure changes by +0.26 and −0.22 GPa, which is a bulk modulus of 12.0 GPa. Each 1% of volume changes a by 0.75%, b by 0.11% and c by 0.24%, and the angles too.", "The r²SCAN+rVV10 gap changes by 0 meV when squeezed and by 0 meV when stretched, so dE/d ln V is −0.01 eV and dE/dP is 1.2 meV per GPa.", "The least direct gap changes by −10 meV when squeezed and by +9 meV when stretched, so its dE/d ln V is 0.47 eV and its dE/dP is −38.9 meV per GPa.", "The moments are too weak for a slope, at 0.041 μB per atom. From the squeezed cell to the stretched one, the integral of the spin density's size is 0.041, 0.041 and 0.041 μB per atom.", "A slope of under 1 eV in the volume is within the method's error, so even its sign is unsure.", "The remaining notes are on the crystal's structure and ground state.", "Its volume ends 7% smaller than in the measured structure from which it began. The calculation leaves out thermal and zero-point expansion.", "The magnetic order is undecided, since the lowest states are too close to rank with confidence."]}, "run_times": {"this_property": ["r²SCAN+rVV10 relaxation in a fixed cell, 11 runs (29 atoms, 140 k-points, spin-polarised): from 47 s (6 steps) to 3.5 min (7 steps) on 16 vCPUs, summing to 20 min.", "r²SCAN+rVV10 single point with band energies, 3 runs (29 atoms, 140 k-points, spin-polarised): from 65 s (bands at 62 k-points) to 83 s (bands at 69 k-points) on 16 vCPUs (Intel Xeon), summing to 3.6 min.", "Together these used 6.4 vCPU-hours."]}}